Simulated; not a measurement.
{"formula": "Ba2ZnBiAs", "space_group": "Cmc2_1", "property": "relaxed structure and formation energy", "method": {"name": "r²SCAN+rVV10", "program": "dft"}, "notes": ["A learned potential took the relaxation's first steps, and DFT finished it. No distortion of lower symmetry was looked for, except any that an order of spins or orbitals brings, so the crystal may be unstable against one.", "The values with spin–orbit coupling rest on a further run, with no atom moved. All the others leave it out.", "The hull is built from a list of measured and predicted phases of these elements, in the same method. Most of those were relaxed by a learned potential and then loosely by DFT, which in a few left the potential's cell as it was.", "Without spin–orbit coupling, which lowers free atoms of Tl, Pb, Bi and Po, the cohesive energy is too high.", "A label such as Ba1 counts that element's sites, in the structure's order.", "The formation energy is relative to bcc Ba, hcp Zn, rhombohedral Bi and grey As.", "Our list of phases has no other structure of this formula, so none was compared."], "caution": "Some of these results are doubtful; see the notes after them.", "values": {"formation_energy_eV_per_atom": -0.993, "energy_above_hull_meV_per_atom": 62, "cohesive_energy_eV_per_atom": 3.34, "band_gap_eV": 0.0, "states_at_fermi_level_per_eV_per_atom": 0.01, "unenhanced_sommerfeld_coefficient_mJ_per_K2_per_mol_of_atoms": 0.02, "density_g_per_cm3": 6.11, "volume_Å3_per_atom": 33.9, "magnetic_order": "none", "formation_energy_with_spin_orbit_eV_per_atom": -0.991, "band_gap_with_spin_orbit_eV": 0.0, "states_at_fermi_level_with_spin_orbit_per_eV_per_atom": 0.013, "dimensions_of_bonding": 3, "is_polar": true, "nearest_neighbours_Å": {"Zn–As": 2.64, "Zn–Bi": 2.99, "Ba–As": 3.19}, "neighbours": {"Ba1": "1 As at 3.19 Å, 2 Zn at 3.44 Å and 4 Bi (2 at 3.44 and 2 at 3.47 Å) [1 more As at 3.81 Å]", "Ba2": "3 As (1 at 3.23 and 2 at 3.31 Å) and 2 Bi at 3.55 Å [BaAs₃, with angles of 89 and 124°]", "Zn": "2 As at 2.64 Å (122° apart), 2 Bi at 2.99 and 3.14 Å and 2 Ba at 3.44 Å", "Bi": "2 Zn at 2.99 and 3.14 Å and 6 Ba (2 at 3.44, 2 at 3.47 and 2 at 3.55 Å)", "As": "2 Zn at 2.64 Å (122° apart) and 4 Ba (1 at 3.19, 1 at 3.23 and 2 at 3.31 Å)"}, "lowest_mixture_of_other_formulas": [{"formula": "Ba2ZnAs2", "space_group": "Ibam", "share_of_atoms": 0.5, "formation_energy_eV_per_atom": -1.173, "structure_is_from": "the Materials Project"}, {"formula": "Ba2ZnBi2", "space_group": "Ibam", "share_of_atoms": 0.5, "formation_energy_eV_per_atom": -0.938, "structure_is_from": "the Materials Project"}], "energy_above_that_mixture_meV_per_atom": 62}, "structure": {"cell": {"a": 4.634, "b": 17.322, "c": 8.446}, "sites": [["Ba", "4a", 0, 0.0349, 0], ["Ba", "4a", 0, 0.225, 0.3626], ["Zn", "4a", 0, 0.4074, 0.1479], ["Bi", "4a", 0, 0.4266, 0.7958], ["As", "4a", 0, 0.1576, 0.7189]], "relaxed_in": "r²SCAN+rVV10", "before_relaxation": {"source": "a calculated one from the Open Quantum Materials Database", "space_group": "Cmc2_1", "cell": {"a": 4.691, "b": 17.586, "c": 8.553}, "sites": [["Ba", "4a", 0, 0.0356, 0], ["Ba", "4a", 0, 0.2237, 0.3625], ["Zn", "4a", 0, 0.4069, 0.1489], ["Bi", "4a", 0, 0.4277, 0.7975], ["As", "4a", 0, 0.159, 0.7203]]}}, "notes_on_the_results": {"notes": ["The states at the Fermi level are averaged over about 0.1 eV. The mesh of k-points doesn't resolve so few, so they and the Sommerfeld coefficient are only rough.", "Through its 1 As, Ba1 shares corners with 3 Ba (Ba–As–Ba 98 to 159°). Through its 3 As, Ba2 shares corners with 9 Ba (Ba–As–Ba 89 to 159°). That count leaves out Zn and Bi.", "No moments survive from a start with parallel spins.", "Any gap is under 0.05 eV, as the valence and conduction bands touch or nearly do. They are at most 0.01 eV apart.", "With spin–orbit coupling it has no gap, as the valence and conduction bands overlap by at least 0.08 eV. Without it there is none, as they touch.", "Its bands, in r²SCAN+rVV10, touch or overlap only slightly, and that functional can close a real gap."], "on_the_method": {"known_error": "On compounds with a large volume per atom in our tests, it missed measured formation enthalpies by 0.06 eV per atom and volumes by 1.7% on average. Its competing phases and elements may have used any of our builds. Put on one zero, their energies agreed within 0.13 meV per atom in nine of ten, but about one magnetic run in fifty ended in another state."}}, "run_times": {"relaxation_and_ground_state": ["The learned potential PET-MAD, first guess at the structure, which DFT may not use (10 atoms): 15 s on 4 vCPUs (AMD EPYC).", "r²SCAN+rVV10 single point, 2 runs (10 atoms): 17 s (120 k-points, light settings) and 19 s (24 k-points, spin-polarised) on 4 vCPUs (AMD EPYC).", "r²SCAN+rVV10 single point, 2 runs (10 atoms): 12 s (120 k-points, spin-polarised, light settings) and 13 s (270 k-points) on 16 vCPUs (AMD EPYC).", "r²SCAN+rVV10 relaxation, 2 runs (10 atoms): 9 s (60 k-points, 5 steps) and 13 s (144 k-points, 4 steps) on 16 vCPUs (AMD EPYC).", "r²SCAN+rVV10 single point with band energies, 5 runs (10 atoms, 160 k-points): from 10 s (bands at 15 k-points) to 32 s (bands at 384 k-points) on 16 vCPUs (AMD EPYC), summing to 86 s.", "r²SCAN+rVV10 single point with density of states (10 atoms, 80 k-points, 640-point k-mesh for the density of states): 29 s on 16 vCPUs (AMD EPYC).", "r²SCAN+rVV10+SOC single point with density of states (10 atoms, 80 k-points, 640-point k-mesh for the density of states): 3.4 min on 16 vCPUs (AMD EPYC).", "r²SCAN+rVV10+SOC single point with band energies, 2 runs (10 atoms, 80 k-points): 27 s (bands at 12 k-points) and 43 s (with a search for the band edges over many further k-points) on 16 vCPUs (AMD EPYC).", "Together these used 2.0 vCPU-hours."]}}